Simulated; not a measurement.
{"formula": "C16H14N2O3", "space_group": "P-1", "property": "electric field gradients and quadrupole couplings", "method": {"name": "r²SCAN+rVV10", "program": "dft", "known_error": "In our tests on 74 crystals, 83 quadrupole couplings of various elements lay typically 10% from the measured ones, and within 25% four times in five, though small ones can be far off."}, "notes": ["The gradients are for atoms at rest. Vzz is the tensor's principal value of largest size. A coupling is the size of eQVzz/h, for the isotope's tabulated quadrupole moment Q (Stone, IAEA, INDC(NDS)-0833, 2021). A site's number counts its element's sites in the structure's order.", "Our tests had no ²H, and no ¹⁴N in a molecule. Where water or a CH₃, NH₃ or NH₄ group turns, a measured coupling is an average, and can be far smaller.", "The remaining notes are on the crystal's structure and ground state.", "In a crystal of molecules, the gap in r²SCAN+rVV10 was typically 35 to 45% narrower than by G₀W₀ in our tests."], "structure": {"cell": {"a": 6.096, "b": 6.588, "c": 16.682, "alpha": 92.79, "beta": 99.57, "gamma": 99.15}, "sites": [["C", "2i", -0.0084, 0.2252, 0.2218], ["C", "2i", 0.0072, 0.2714, 0.9047], ["C", "2i", 0.0559, 0.9273, 0.132], ["C", "2i", 0.0808, 0.9879, 0.8208], ["C", "2i", 0.0908, 0.692, 0.4356], ["C", "2i", 0.1055, 0.7015, 0.3536], ["C", "2i", 0.2104, 0.3903, 0.8942], ["C", "2i", 0.2835, 0.1076, 0.8116], ["C", "2i", 0.2947, 0.7227, 0.4886], ["C", "2i", 0.3141, 0.7417, 0.3274], ["C", "2i", 0.3496, 0.3083, 0.8473], ["C", "2i", 0.3442, 0.2436, 0.3193], ["C", "2i", 0.4713, 0.7037, 0.9267], ["C", "2i", 0.4392, 0.2456, 0.4071], ["C", "2i", 0.505, 0.7598, 0.4642], ["C", "2i", 0.5172, 0.7718, 0.3817], ["H", "2i", 0.0475, 0.3234, 0.6918], ["H", "2i", 0.0677, 0.3356, 0.5425], ["H", "2i", 0.0359, 0.2105, 0.3516], ["H", "2i", 0.0962, 0.6641, 0.0571], ["H", "2i", 0.0988, 0.3231, 0.1878], ["H", "2i", 0.1553, 0.7041, 0.7718], ["H", "2i", 0.2143, 0.0183, 0.124], ["H", "2i", 0.3143, 0.749, 0.2627], ["H", "2i", 0.3924, 0.0413, 0.7761], ["H", "2i", 0.3226, 0.1956, 0.6389], ["H", "2i", 0.3882, 0.3734, 0.0493], ["H", "2i", 0.4782, 0.7354, 0.8635], ["H", "2i", 0.5067, 0.399, 0.8382], ["H", "2i", 0.4817, 0.8467, 0.9636], ["O", "2i", 0.2604, 0.582, 0.9333], ["O", "2i", 0.3313, 0.7207, 0.5717], ["O", "2i", 0.4674, 0.2622, 0.2678], ["N", "2i", 0.1186, 0.2227, 0.3039], ["N", "2i", 0.3287, 0.2217, 0.4669]], "relaxed_in": "r²SCAN+rVV10", "starting_structure": "a measured one from the Crystallography Open Database"}, "values": {"sites": {"C1": {"Vzz_1e21_V_per_m2": 3.27, "asymmetry": 0.43}, "C2": {"Vzz_1e21_V_per_m2": 2.23, "asymmetry": 0.28}, "C3": {"Vzz_1e21_V_per_m2": 2.98, "asymmetry": 0.14}, "C4": {"Vzz_1e21_V_per_m2": 2.06, "asymmetry": 0.56}, "C5": {"Vzz_1e21_V_per_m2": 2.5, "asymmetry": 0.36}, "C6": {"Vzz_1e21_V_per_m2": 2.88, "asymmetry": 0.03}, "C7": {"Vzz_1e21_V_per_m2": -3.56, "asymmetry": 0.12}, "C8": {"Vzz_1e21_V_per_m2": 2.96, "asymmetry": 0.08}, "C9": {"Vzz_1e21_V_per_m2": -3.75, "asymmetry": 0.65}, "C10": {"Vzz_1e21_V_per_m2": 2.72, "asymmetry": 0.02}, "C11": {"Vzz_1e21_V_per_m2": 1.96, "asymmetry": 0.24}, "C12": {"Vzz_1e21_V_per_m2": 2.77, "asymmetry": 0.26}, "C13": {"Vzz_1e21_V_per_m2": 4.59, "asymmetry": 0.08}, "C14": {"Vzz_1e21_V_per_m2": -3.11, "asymmetry": 0.54}, "C15": {"Vzz_1e21_V_per_m2": -2.24, "asymmetry": 0.27}, "C16": {"Vzz_1e21_V_per_m2": 2.55, "asymmetry": 0.26}, "H1": {"Vzz_1e21_V_per_m2": 2.84, "asymmetry": 0.07, "isotope": "2H", "quadrupole_coupling_size_MHz": 0.196, "highest_NQR_line_MHz": 0.15}, "H2": {"Vzz_1e21_V_per_m2": 2.87, "asymmetry": 0.07, "isotope": "2H", "quadrupole_coupling_size_MHz": 0.198, "highest_NQR_line_MHz": 0.152}, "H3": {"Vzz_1e21_V_per_m2": 3.59, "asymmetry": 0.18, "isotope": "2H", "quadrupole_coupling_size_MHz": 0.248, "highest_NQR_line_MHz": 0.197}, "H4": {"Vzz_1e21_V_per_m2": 2.82, "asymmetry": 0.07, "isotope": "2H", "quadrupole_coupling_size_MHz": 0.195, "highest_NQR_line_MHz": 0.15}, "H5": {"Vzz_1e21_V_per_m2": 2.72, "asymmetry": 0.06, "isotope": "2H", "quadrupole_coupling_size_MHz": 0.188, "highest_NQR_line_MHz": 0.144}, "H6": {"Vzz_1e21_V_per_m2": 2.66, "asymmetry": 0.07, "isotope": "2H", "quadrupole_coupling_size_MHz": 0.184, "highest_NQR_line_MHz": 0.141}, "H7": {"Vzz_1e21_V_per_m2": 2.9, "asymmetry": 0.06, "isotope": "2H", "quadrupole_coupling_size_MHz": 0.2, "highest_NQR_line_MHz": 0.153}, "H8": {"Vzz_1e21_V_per_m2": 2.89, "asymmetry": 0.07, "isotope": "2H", "quadrupole_coupling_size_MHz": 0.2, "highest_NQR_line_MHz": 0.153}, "H9": {"Vzz_1e21_V_per_m2": 2.78, "asymmetry": 0.07, "isotope": "2H", "quadrupole_coupling_size_MHz": 0.192, "highest_NQR_line_MHz": 0.147}, "H10": {"Vzz_1e21_V_per_m2": 2.91, "asymmetry": 0.06, "isotope": "2H", "quadrupole_coupling_size_MHz": 0.201, "highest_NQR_line_MHz": 0.154}, "H11": {"Vzz_1e21_V_per_m2": 2.67, "asymmetry": 0.08, "isotope": "2H", "quadrupole_coupling_size_MHz": 0.185, "highest_NQR_line_MHz": 0.142}, "H12": {"Vzz_1e21_V_per_m2": 2.59, "asymmetry": 0.1, "isotope": "2H", "quadrupole_coupling_size_MHz": 0.179, "highest_NQR_line_MHz": 0.139}, "H13": {"Vzz_1e21_V_per_m2": 2.91, "asymmetry": 0.1, "isotope": "2H", "quadrupole_coupling_size_MHz": 0.201, "highest_NQR_line_MHz": 0.156}, "H14": {"Vzz_1e21_V_per_m2": 2.83, "asymmetry": 0.1, "isotope": "2H", "quadrupole_coupling_size_MHz": 0.196, "highest_NQR_line_MHz": 0.151}, "O1": {"Vzz_1e21_V_per_m2": 17.2, "asymmetry": 0.71, "isotope": "17O", "quadrupole_coupling_size_MHz": 10.7, "highest_NQR_line_MHz": 2.96}, "O2": {"Vzz_1e21_V_per_m2": 13.6, "asymmetry": 0.24, "isotope": "17O", "quadrupole_coupling_size_MHz": 8.44, "highest_NQR_line_MHz": 2.5}, "O3": {"Vzz_1e21_V_per_m2": -14.7, "asymmetry": 0.3, "isotope": "17O", "quadrupole_coupling_size_MHz": 9.08, "highest_NQR_line_MHz": 2.68}, "N1": {"Vzz_1e21_V_per_m2": -7.84, "asymmetry": 0.16, "Vzz_axis": "at 89° to the line to its nearest atom, an H", "isotope": "14N", "quadrupole_coupling_size_MHz": 3.88, "highest_NQR_line_MHz": 3.06}, "N2": {"Vzz_1e21_V_per_m2": -8.08, "asymmetry": 0.04, "Vzz_axis": "at 49° to its shortest bond (to C)", "isotope": "14N", "quadrupole_coupling_size_MHz": 3.99, "highest_NQR_line_MHz": 3.04}}}, "ground_state": {"method": "r²SCAN+rVV10", "program": "dft", "energy_above_hull_meV_per_atom": 220, "magnetic_order": "none"}, "notes_on_the_results": {"notes": ["By Löwdin's projections, N1's p orbital along the axis of Vzz holds 1.59 electrons, and the two across it 1.23 each on average; N2's p orbital along the axis of Vzz holds 1.58 electrons, and the two across it 1.16 each on average. These counts move charge from anions to cations, so they compare only between sites with like neighbours, and to about 0.03 electron. In our tests such counts followed large changes of a gradient, but not always those of about 10%.", "The remaining notes are on the crystal's structure and ground state.", "Its volume ends 7% smaller than in the measured structure from which it began. The calculation leaves out thermal and zero-point expansion."]}, "run_times": {"this_property": ["r²SCAN+rVV10 single point with electric field gradients (70 atoms, 60 k-points): 26 s on 16 vCPUs (AMD EPYC).", "r²SCAN+rVV10 single point (70 atoms, 60 k-points): 32 s on 16 vCPUs (AMD EPYC).", "Together these used 15 vCPU-minutes."]}}